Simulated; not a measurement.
{"material": "amorphous Sc₀.₉Si₀.₁O₁.₅₅ on Si₃Ge", "family": "amorphous insulators on silicon, germanium and other cubic channels", "design": {"channel": "Si3Ge", "host": "Sc", "guest": "Si", "share": 0.1, "nitrogen": 0}, "what": "one periodic stack of amorphous Sc₀.₉Si₀.₁O₁.₅₅ and Si₃Ge(001), with two interfaces", "formula": "Sc44Ge24O92Si69", "method": "A stack is periodic, with two abrupt interfaces on Si₃Ge(001), and has no native oxide, interlayer, hydrogen or fixed charge. The insulator has just enough extra anions to take the electrons of the faces' cut bonds. The channel is an unstrained, ordered cell of eight atoms, and not a random alloy. The insulator was melted and quenched between the faces by the learned potential PET-MAD, with every mass set to 25 u, under restraints that keep the channel whole, its back bonds free of anions, the anions apart and the film unpolarised. Then r²SCAN relaxed it for up to about eight steps at one k-point, with the channel's inner planes held, and lined up the two sides by the potentials at their atoms. The insulator's edges are medians over 6 cells of the glass alone, which PET-MAD quenched and r²SCAN relaxed. They are from PBE0 with 1/ε∞ of exact exchange, in one snapshot of PET-MAD's zero-point and 300 K vibrations. The channel's edges are HSE06's at r²SCAN's lattice, with the valence edge raised as spin–orbit coupling raises r²SCAN's. The code is our DFT code, but for the channel's lattice and spin–orbit shift and the glass's ε∞, which are VASP's.", "check_against_measurements": {"summary": "This method failed its check, against internal photoemission from one group on 12 channels and photoemission from seven groups on silicon. Between channels, a change in the insulator's conduction edge over the channel's valence edge was 0.68 eV off (root mean square), where 0.5 was allowed and predicting no change gives 0.70. A change of insulator was 0.69 eV off for electrons, against 0.64, and 0.87 for holes, against 0.92. Without silica, both were about twice as far off as predicting no change. Against internal photoemission, the conduction edges of insulators other than silica lay 0.5 eV too low on silicon, on average, and 0.5 eV too high on germanium. Barriers for holes were 0.7 eV too high on average, and Al₂O₃'s and HfO₂'s on silicon 0.9 to 2.3 eV too high. Nine of the alloy channels weren't compared, SiGe among them. The channel's gap, which the barrier for electrons subtracts, is unchecked, as are the density, the permittivity and the bonds.", "properties": {}}, "caveats": ["The potential feels no long-range field, and it sets where the ions near the interface end up, and so the interface's dipole. Melting eight pairs again in r²SCAN moved their mean barriers by up to 0.7 eV, and the standard errors leave that out.", "A stack has a gap if r²SCAN gives it over 0.3 eV at its one k-point. The others are averaged in, and the mean is unsound if they are the majority.", "By our own rule, a cell is partly crystallised if its cations' strongest Bragg peak is over half a perfect crystal's. Glassy ones have 0.15 to 0.4 of it, and some lie between.", "The hybrid's gaps of these glasses can miss those of real films by about 2 eV either way. Silica's is 9.9 eV against a measured 8.9 (Afanas'ev and Stesmans, 2000)."], "against_photoemission": "This very pair wasn't compared. In the check's Sc₂O₃ on Si, the insulator's conduction edge over the channel's valence edge is 0.33 eV below one group's measured value, and the barrier for holes is 0.51 eV above what follows from that group's gap of the insulator. This design may miss by another amount.", "this_stack": {"electron_barrier_ev": 1.794, "hole_barrier_ev": 3.456, "r2scan_gap_at_one_k_point_ev": 1.048}, "mean_of_all_stacks": {"electron_barrier_ev": 2.053, "hole_barrier_ev": 3.197, "percent_with_a_gap": 100.0}, "partly_crystallised": false, "strongest_bragg_peak_of_the_cations": 0.426, "mean_atom_of_the_channel_faces": {"bonds_to_insulator_anions": 2.0, "bonds_to_insulator_cations": 0.0, "bonds_along_the_face": 0.0, "share_with_under_four_bonds": 0.0}, "largest_force_left_ev_angstrom": 0.086, "quench_ps": 13.8, "structure_from_learned_potential": {"lattice_angstrom": [[10.99, 0.0, 0.0], [0.0, 10.99, 0.0], [0.0, 0.0, 30.957]], "sites_fractional": [["Si", 0.9772, 0.9908, 0.4509], ["Si", 0.276, 0.2747, 0.4441], ["Si", 0.0232, 0.5327, 0.4433], ["Si", 0.239, 0.7341, 0.4417], ["Si", 0.5264, 0.0263, 0.4516], ["Si", 0.733, 0.2314, 0.449], ["Si", 0.4825, 0.4815, 0.4406], ["Si", 0.7772, 0.7749, 0.4519], ["Ge", 0.1236, 0.3759, 0.4017], ["Si", 0.3849, 0.1279, 0.403], ["Ge", 0.1205, 0.8819, 0.4037], ["Si", 0.378, 0.6262, 0.3981], ["Ge", 0.6273, 0.3683, 0.4008], ["Si", 0.8738, 0.1259, 0.403], ["Ge", 0.6262, 0.8758, 0.4063], ["Si", 0.8777, 0.6377, 0.4017], ["Si", 0.9976, 0.2484, 0.3571], ["Ge", 0.2531, 0.0038, 0.3578], ["Si", 0.0023, 0.7546, 0.3555], ["Ge", 0.25, 0.501, 0.3542], ["Si", 0.5006, 0.2491, 0.3549], ["Ge", 0.7504, 0.0, 0.3568], ["Si", 0.5044, 0.7536, 0.3568], ["Ge", 0.7533, 0.5036, 0.3573], ["Si", 0.1236, 0.1264, 0.3106], ["Si", 0.3764, 0.3736, 0.3106], ["Si", 0.1236, 0.6264, 0.3106], ["Si", 0.3764, 0.8736, 0.3106], ["Si", 0.6236, 0.1264, 0.3106], ["Si", 0.8764, 0.3736, 0.3106], ["Si", 0.6236, 0.6264, 0.3106], ["Si", 0.8764, 0.8736, 0.3106], ["Si", 0.9986, 0.0014, 0.2672], ["Si", 0.2514, 0.2486, 0.2672], ["Si", 0.9986, 0.5014, 0.2672], ["Si", 0.2514, 0.7486, 0.2672], ["Si", 0.4986, 0.0014, 0.2672], ["Si", 0.7514, 0.2486, 0.2672], ["Si", 0.4986, 0.5014, 0.2672], ["Si", 0.7514, 0.7486, 0.2672], ["Ge", 0.1236, 0.3736, 0.2229], ["Si", 0.3764, 0.1264, 0.2229], ["Ge", 0.1236, 0.8736, 0.2229], ["Si", 0.3764, 0.6264, 0.2229], ["Ge", 0.6236, 0.3736, 0.2229], ["Si", 0.8764, 0.1264, 0.2229], ["Ge", 0.6236, 0.8736, 0.2229], ["Si", 0.8764, 0.6264, 0.2229], ["Si", 0.9986, 0.2486, 0.1775], ["Ge", 0.2514, 0.0014, 0.1775], ["Si", 0.9986, 0.7486, 0.1775], ["Ge", 0.2514, 0.5014, 0.1775], ["Si", 0.4986, 0.2486, 0.1775], ["Ge", 0.7514, 0.0014, 0.1775], ["Si", 0.4986, 0.7486, 0.1775], ["Ge", 0.7514, 0.5014, 0.1775], ["Si", 0.1236, 0.1264, 0.1331], ["Si", 0.3764, 0.3736, 0.1331], ["Si", 0.1236, 0.6264, 0.1331], ["Si", 0.3764, 0.8736, 0.1331], ["Si", 0.6236, 0.1264, 0.1331], ["Si", 0.8764, 0.3736, 0.1331], ["Si", 0.6236, 0.6264, 0.1331], ["Si", 0.8764, 0.8736, 0.1331], ["Si", 0.0018, 0.0003, 0.0898], ["Si", 0.2507, 0.2467, 0.0884], ["Si", 0.0044, 0.4977, 0.0881], ["Si", 0.252, 0.7448, 0.0897], ["Si", 0.5035, 0.9985, 0.0899], ["Si", 0.7515, 0.2483, 0.0892], ["Si", 0.504, 0.4989, 0.0901], ["Si", 0.7513, 0.7459, 0.0889], ["Ge", 0.1255, 0.3677, 0.0405], ["Si", 0.3811, 0.1221, 0.0466], ["Ge", 0.1252, 0.8698, 0.0463], ["Si", 0.3814, 0.622, 0.0465], ["Ge", 0.6275, 0.3745, 0.0444], ["Si", 0.8792, 0.1259, 0.0459], ["Ge", 0.6264, 0.8726, 0.0438], ["Si", 0.8794, 0.6236, 0.0452], ["Si", 0.9836, 0.2528, 0.9978], ["Ge", 0.2783, 0.9702, 0.0022], ["Si", 0.9786, 0.7704, 0.0034], ["Ge", 0.2796, 0.4814, 0.9967], ["Si", 0.4846, 0.2635, 0.0036], ["Ge", 0.7686, 0.99, 0.9984], ["Si", 0.4878, 0.7574, 0.002], ["Ge", 0.7822, 0.4754, 0.997], ["O", 0.9401, 0.423, 0.8173], ["Sc", 0.8146, 0.9466, 0.8921], ["O", 0.9536, 0.1864, 0.7983], ["O", 0.0332, 0.1769, 0.9562], ["Sc", 0.14, 0.418, 0.5915], ["O", 0.8826, 0.8732, 0.9871], ["Sc", 0.0452, 0.0303, 0.8264], ["O", 0.7395, 0.0923, 0.7608], ["O", 0.6677, 0.8275, 0.8803], ["Sc", 0.361, 0.3547, 0.533], ["O", 0.8867, 0.3554, 0.9826], ["Sc", 0.627, 0.8007, 0.7337], ["O", 0.7712, 0.5337, 0.5593], ["O", 0.5949, 0.293, 0.7198], ["O", 0.4975, 0.7338, 0.5595], ["O", 0.3806, 0.3804, 0.4602], ["Sc", 0.1181, 0.1566, 0.5379], ["O", 0.8848, 0.6562, 0.6504], ["O", 0.2851, 0.611, 0.8586], ["Sc", 0.5336, 0.9311, 0.8502], ["O", 0.6768, 0.3684, 0.6343], ["Sc", 0.1834, 0.4713, 0.8845], ["Si", 0.0116, 0.7161, 0.9099], ["O", 0.4038, 0.2099, 0.6475], ["O", 0.2433, 0.2668, 0.5749], ["Sc", 0.0693, 0.6558, 0.638], ["Sc", 0.1382, 0.6566, 0.5293], ["Sc", 0.3738, 0.8663, 0.5347], ["O", 0.2464, 0.824, 0.7074], ["Sc", 0.2099, 0.6693, 0.7402], ["O", 0.0324, 0.0728, 0.59], ["O", 0.3777, 0.8444, 0.9844], ["Sc", 0.9766, 0.2009, 0.6309], ["Sc", 0.2024, 0.7681, 0.8345], ["O", 0.2561, 0.0102, 0.551], ["Sc", 0.8666, 0.7147, 0.5497], ["O", 0.1187, 0.3499, 0.7625], ["Sc", 0.3752, 0.1116, 0.5912], ["O", 0.7697, 0.8154, 0.5899], ["O", 0.0222, 0.7982, 0.5413], ["O", 0.4564, 0.0472, 0.8], ["Sc", 0.95, 0.8298, 0.766], ["O", 0.1346, 0.63, 0.4573], ["O", 0.9005, 0.3957, 0.6549], ["O", 0.6832, 0.0552, 0.8604], ["O", 0.2572, 0.3632, 0.8345], ["Sc", 0.3834, 0.9137, 0.6699], ["O", 0.2369, 0.0163, 0.9514], ["O", 0.4742, 0.4829, 0.5735], ["Sc", 0.5935, 0.8129, 0.6118], ["Sc", 0.0376, 0.417, 0.6963], ["Sc", 0.7559, 0.3018, 0.6866], ["O", 0.7866, 0.7498, 0.7635], ["O", 0.0176, 0.576, 0.5787], ["O", 0.8712, 0.7597, 0.904], ["O", 0.7659, 0.5245, 0.9429], ["O", 0.5248, 0.5962, 0.8787], ["Sc", 0.787, 0.5196, 0.6246], ["Sc", 0.8824, 0.4025, 0.5301], ["O", 0.7924, 0.2992, 0.49], ["Sc", 0.6027, 0.177, 0.9071], ["O", 0.9317, 0.1011, 0.8814], ["Sc", 0.4508, 0.6466, 0.8159], ["O", 0.6293, 0.6184, 0.6335], ["O", 0.2811, 0.7677, 0.4906], ["O", 0.2339, 0.2416, 0.4926], ["O", 0.0841, 0.5885, 0.7018], ["Sc", 0.1208, 0.9121, 0.5835], ["O", 0.5616, 0.1964, 0.9673], ["O", 0.6745, 0.8389, 0.6722], ["O", 0.5534, 0.6324, 0.7198], ["O", 0.8957, 0.8951, 0.8272], ["O", 0.0378, 0.3355, 0.8947], ["O", 0.5384, 0.5351, 0.4843], ["Sc", 0.4225, 0.2165, 0.8333], ["O", 0.2791, 0.0573, 0.7209], ["O", 0.494, 0.9371, 0.7248], ["O", 0.0882, 0.7218, 0.785], ["O", 0.0476, 0.9888, 0.763], ["O", 0.1082, 0.8117, 0.8895], ["O", 0.6305, 0.1296, 0.4638], ["O", 0.0323, 0.061, 0.4915], ["Sc", 0.1145, 0.9492, 0.6909], ["O", 0.902, 0.3306, 0.7364], ["Sc", 0.485, 0.4296, 0.7376], ["O", 0.2184, 0.5498, 0.6295], ["O", 0.499, 0.3141, 0.8808], ["Sc", 0.7617, 0.1762, 0.8223], ["O", 0.829, 0.1496, 0.6693], ["O", 0.7498, 0.3113, 0.8719], ["O", 0.3653, 0.29, 0.7658], ["O", 0.2428, 0.7581, 0.5747], ["O", 0.0497, 0.8389, 0.6391], ["O", 0.7517, 0.5739, 0.8564], ["O", 0.7374, 0.0308, 0.9445], ["Sc", 0.6819, 0.6623, 0.9127], ["Si", 0.5201, 0.613, 0.669], ["Sc", 0.2801, 0.9922, 0.8919], ["O", 0.9793, 0.5099, 0.4929], ["O", 0.0405, 0.7034, 0.9621], ["Sc", 0.753, 0.7435, 0.8262], ["O", 0.5391, 0.691, 0.9585], ["O", 0.3856, 0.8308, 0.8779], ["O", 0.1547, 0.1292, 0.8772], ["O", 0.4334, 0.724, 0.6502], ["Sc", 0.2432, 0.1767, 0.6748], ["O", 0.4691, 0.9512, 0.6098], ["O", 0.4771, 0.2422, 0.5645], ["Sc", 0.5654, 0.1302, 0.7516], ["O", 0.2175, 0.9523, 0.8254], ["O", 0.9959, 0.305, 0.567], ["O", 0.2997, 0.5106, 0.7613], ["O", 0.5771, 0.7855, 0.8044], ["O", 0.129, 0.3205, 0.6524], ["O", 0.4564, 0.4788, 0.6706], ["O", 0.7437, 0.7128, 0.4986], ["Sc", 0.8823, 0.4468, 0.8784], ["Sc", 0.3497, 0.6169, 0.5932], ["Sc", 0.3882, 0.6706, 0.9117], ["Sc", 0.6097, 0.4276, 0.8497], ["Si", 0.9768, 0.3259, 0.7821], ["O", 0.2479, 0.5083, 0.5449], ["O", 0.3312, 0.7566, 0.7853], ["O", 0.242, 0.0105, 0.6409], ["Si", 0.2575, 0.3811, 0.7825], ["O", 0.4448, 0.0789, 0.8835], ["O", 0.5937, 0.2449, 0.8072], ["O", 0.0561, 0.1248, 0.6867], ["O", 0.8764, 0.8839, 0.4636], ["O", 0.0297, 0.5786, 0.8894], ["Si", 0.0391, 0.1881, 0.903], ["O", 0.2687, 0.5343, 0.9411], ["O", 0.385, 0.3604, 0.986], ["O", 0.4716, 0.9665, 0.4946], ["Sc", 0.5051, 0.3467, 0.6195], ["Sc", 0.8484, 0.8305, 0.6514], ["Sc", 0.9084, 0.0891, 0.7274], ["O", 0.9192, 0.9111, 0.7058], ["Sc", 0.3332, 0.9433, 0.7662], ["Sc", 0.598, 0.5931, 0.538], ["O", 0.5331, 0.4958, 0.796]]}, "structure_after_r2scan": {"lattice_angstrom": [[10.99, 0.0, 0.0], [0.0, 10.99, 0.0], [0.0, 0.0, 30.957]], "sites_fractional": [["Si", 0.9753, 0.9911, 0.4471], ["Si", 0.2737, 0.2746, 0.4421], ["Si", 0.0202, 0.5329, 0.4416], ["Si", 0.2368, 0.7336, 0.4407], ["Si", 0.5218, 0.0249, 0.4494], ["Si", 0.7291, 0.2287, 0.4456], ["Si", 0.4798, 0.4811, 0.4393], ["Si", 0.7774, 0.7745, 0.449], ["Ge", 0.1197, 0.3746, 0.4016], ["Si", 0.3823, 0.1282, 0.4021], ["Ge", 0.1212, 0.8816, 0.4028], ["Si", 0.3771, 0.6272, 0.398], ["Ge", 0.6244, 0.3694, 0.3998], ["Si", 0.8719, 0.1262, 0.4011], ["Ge", 0.6225, 0.8737, 0.4058], ["Si", 0.8764, 0.637, 0.4003], ["Si", 0.9964, 0.2477, 0.3559], ["Ge", 0.253, 0.0036, 0.3566], ["Si", 0.0025, 0.754, 0.3548], ["Ge", 0.2489, 0.5004, 0.3543], ["Si", 0.4994, 0.2484, 0.3541], ["Ge", 0.7485, 0.9983, 0.356], ["Si", 0.503, 0.7525, 0.3559], ["Ge", 0.7525, 0.5029, 0.3562], ["Si", 0.1236, 0.1264, 0.3106], ["Si", 0.3764, 0.3736, 0.3106], ["Si", 0.1236, 0.6264, 0.3106], ["Si", 0.3764, 0.8736, 0.3106], ["Si", 0.6236, 0.1264, 0.3106], ["Si", 0.8764, 0.3736, 0.3106], ["Si", 0.6236, 0.6264, 0.3106], ["Si", 0.8764, 0.8736, 0.3106], ["Si", 0.9986, 0.0014, 0.2672], ["Si", 0.2514, 0.2486, 0.2672], ["Si", 0.9986, 0.5014, 0.2672], ["Si", 0.2514, 0.7486, 0.2672], ["Si", 0.4986, 0.0014, 0.2672], ["Si", 0.7514, 0.2486, 0.2672], ["Si", 0.4986, 0.5014, 0.2672], ["Si", 0.7514, 0.7486, 0.2672], ["Ge", 0.1236, 0.3736, 0.2229], ["Si", 0.3764, 0.1264, 0.2229], ["Ge", 0.1236, 0.8736, 0.2229], ["Si", 0.3764, 0.6264, 0.2229], ["Ge", 0.6236, 0.3736, 0.2229], ["Si", 0.8764, 0.1264, 0.2229], ["Ge", 0.6236, 0.8736, 0.2229], ["Si", 0.8764, 0.6264, 0.2229], ["Si", 0.9986, 0.2486, 0.1775], ["Ge", 0.2514, 0.0014, 0.1775], ["Si", 0.9986, 0.7486, 0.1775], ["Ge", 0.2514, 0.5014, 0.1775], ["Si", 0.4986, 0.2486, 0.1775], ["Ge", 0.7514, 0.0014, 0.1775], ["Si", 0.4986, 0.7486, 0.1775], ["Ge", 0.7514, 0.5014, 0.1775], ["Si", 0.1236, 0.1264, 0.1331], ["Si", 0.3764, 0.3736, 0.1331], ["Si", 0.1236, 0.6264, 0.1331], ["Si", 0.3764, 0.8736, 0.1331], ["Si", 0.6236, 0.1264, 0.1331], ["Si", 0.8764, 0.3736, 0.1331], ["Si", 0.6236, 0.6264, 0.1331], ["Si", 0.8764, 0.8736, 0.1331], ["Si", 0.0004, 0.0011, 0.0895], ["Si", 0.2474, 0.2485, 0.0886], ["Si", 0.0032, 0.4986, 0.0876], ["Si", 0.2507, 0.7455, 0.0894], ["Si", 0.5019, 0.9992, 0.0898], ["Si", 0.7501, 0.2495, 0.0892], ["Si", 0.5025, 0.5006, 0.0896], ["Si", 0.7498, 0.7466, 0.0888], ["Ge", 0.1218, 0.3673, 0.0389], ["Si", 0.3754, 0.1224, 0.0475], ["Ge", 0.1228, 0.8702, 0.0457], ["Si", 0.3781, 0.6225, 0.0451], ["Ge", 0.6252, 0.3752, 0.044], ["Si", 0.8758, 0.126, 0.0453], ["Ge", 0.6226, 0.8713, 0.0431], ["Si", 0.8772, 0.6245, 0.0445], ["Si", 0.9753, 0.2547, 0.9968], ["Ge", 0.2736, 0.9738, 0.0022], ["Si", 0.9754, 0.7722, 0.0027], ["Ge", 0.278, 0.4786, 0.9958], ["Si", 0.4783, 0.2635, 0.0055], ["Ge", 0.765, 0.9883, 0.999], ["Si", 0.481, 0.7601, 0.0009], ["Ge", 0.7775, 0.478, 0.9969], ["O", 0.9547, 0.4343, 0.8125], ["Sc", 0.8025, 0.945, 0.8925], ["O", 0.948, 0.1891, 0.7993], ["O", 0.0199, 0.1791, 0.954], ["Sc", 0.1319, 0.4156, 0.5897], ["O", 0.881, 0.8755, 0.985], ["Sc", 0.0329, 0.0263, 0.8255], ["O", 0.7321, 0.1, 0.7606], ["O", 0.6575, 0.8266, 0.8786], ["Sc", 0.3544, 0.3506, 0.5319], ["O", 0.8801, 0.358, 0.9807], ["Sc", 0.6116, 0.7971, 0.7313], ["O", 0.7663, 0.5302, 0.5573], ["O", 0.5919, 0.3022, 0.719], ["O", 0.4903, 0.7283, 0.5575], ["O", 0.377, 0.3805, 0.4582], ["Sc", 0.1126, 0.1551, 0.535], ["O", 0.8783, 0.6517, 0.6502], ["O", 0.2764, 0.6076, 0.8565], ["Sc", 0.5211, 0.9273, 0.8493], ["O", 0.6712, 0.3666, 0.6326], ["Sc", 0.1772, 0.47, 0.8831], ["Si", 0.0056, 0.7215, 0.9093], ["O", 0.3928, 0.2058, 0.6473], ["O", 0.236, 0.2652, 0.5727], ["Sc", 0.0643, 0.6557, 0.6378], ["Sc", 0.1323, 0.6558, 0.5274], ["Sc", 0.3695, 0.867, 0.5344], ["O", 0.2225, 0.805, 0.6991], ["Sc", 0.1975, 0.6624, 0.7383], ["O", 0.0237, 0.0724, 0.5869], ["O", 0.3748, 0.8513, 0.9827], ["Sc", 0.9679, 0.1979, 0.6285], ["Sc", 0.1895, 0.7635, 0.8321], ["O", 0.2463, 0.0097, 0.5489], ["Sc", 0.8609, 0.711, 0.5475], ["O", 0.1193, 0.3358, 0.7597], ["Sc", 0.3627, 0.1085, 0.5908], ["O", 0.7612, 0.809, 0.5883], ["O", 0.0155, 0.7967, 0.5377], ["O", 0.4499, 0.047, 0.7983], ["Sc", 0.9359, 0.8291, 0.7646], ["O", 0.132, 0.6293, 0.4549], ["O", 0.8963, 0.3921, 0.6528], ["O", 0.6692, 0.0546, 0.8609], ["O", 0.2585, 0.3553, 0.8323], ["Sc", 0.3648, 0.8979, 0.6669], ["O", 0.2268, 0.0175, 0.9512], ["O", 0.4662, 0.4768, 0.5721], ["Sc", 0.5848, 0.8104, 0.6096], ["Sc", 0.0335, 0.408, 0.6944], ["Sc", 0.7519, 0.3032, 0.6854], ["O", 0.7721, 0.7518, 0.7615], ["O", 0.011, 0.5776, 0.5779], ["O", 0.8638, 0.7607, 0.9038], ["O", 0.7537, 0.5257, 0.9427], ["O", 0.5168, 0.5929, 0.8776], ["Sc", 0.7828, 0.5167, 0.6227], ["Sc", 0.8757, 0.4007, 0.5272], ["O", 0.7884, 0.2978, 0.4867], ["Sc", 0.5796, 0.1552, 0.911], ["O", 0.9142, 0.1047, 0.8795], ["Sc", 0.4396, 0.6451, 0.816], ["O", 0.623, 0.6147, 0.6307], ["O", 0.2758, 0.7663, 0.4901], ["O", 0.2319, 0.2398, 0.4907], ["O", 0.0753, 0.579, 0.7001], ["Sc", 0.1096, 0.9105, 0.5805], ["O", 0.551, 0.186, 0.9705], ["O", 0.6623, 0.8358, 0.6702], ["O", 0.5456, 0.6266, 0.7168], ["O", 0.8819, 0.8941, 0.826], ["O", 0.031, 0.3357, 0.8912], ["O", 0.5374, 0.5317, 0.4834], ["Sc", 0.4147, 0.213, 0.835], ["O", 0.2583, 0.0412, 0.7202], ["O", 0.4696, 0.9153, 0.7213], ["O", 0.0764, 0.7223, 0.7824], ["O", 0.0301, 0.989, 0.762], ["O", 0.099, 0.82, 0.8877], ["O", 0.6276, 0.1269, 0.4612], ["O", 0.0288, 0.0615, 0.4882], ["Sc", 0.0991, 0.944, 0.6889], ["O", 0.8998, 0.3251, 0.7351], ["Sc", 0.4787, 0.436, 0.7359], ["O", 0.2109, 0.5454, 0.6279], ["O", 0.5015, 0.3035, 0.8819], ["Sc", 0.7578, 0.1747, 0.8242], ["O", 0.819, 0.1495, 0.6674], ["O", 0.7579, 0.3253, 0.8623], ["O", 0.3652, 0.2835, 0.7626], ["O", 0.2341, 0.757, 0.574], ["O", 0.0328, 0.8389, 0.6354], ["O", 0.7454, 0.5782, 0.8542], ["O", 0.7242, 0.0247, 0.9446], ["Sc", 0.6744, 0.6616, 0.9122], ["Si", 0.5132, 0.6078, 0.6658], ["Sc", 0.2601, 0.9815, 0.892], ["O", 0.976, 0.5112, 0.4915], ["O", 0.0386, 0.7081, 0.9607], ["Sc", 0.7395, 0.7455, 0.8243], ["O", 0.5298, 0.6953, 0.9561], ["O", 0.374, 0.8243, 0.8755], ["O", 0.1385, 0.1221, 0.8763], ["O", 0.4257, 0.7172, 0.6468], ["Sc", 0.2335, 0.1694, 0.6755], ["O", 0.4529, 0.9425, 0.6055], ["O", 0.4688, 0.2363, 0.5642], ["Sc", 0.5597, 0.149, 0.7539], ["O", 0.2063, 0.9484, 0.8231], ["O", 0.989, 0.3053, 0.5644], ["O", 0.2925, 0.503, 0.759], ["O", 0.5625, 0.7862, 0.8028], ["O", 0.1224, 0.3124, 0.6495], ["O", 0.4482, 0.4749, 0.6677], ["O", 0.745, 0.7127, 0.4958], ["Sc", 0.8828, 0.456, 0.8716], ["Sc", 0.3404, 0.6128, 0.591], ["Sc", 0.3814, 0.6658, 0.9115], ["Sc", 0.6045, 0.4251, 0.8487], ["Si", 0.9768, 0.3239, 0.7806], ["O", 0.2406, 0.5062, 0.5433], ["O", 0.3182, 0.7518, 0.7828], ["O", 0.2309, 0.0085, 0.6391], ["Si", 0.2562, 0.3717, 0.7801], ["O", 0.4278, 0.0715, 0.8828], ["O", 0.5856, 0.2483, 0.8075], ["O", 0.0449, 0.1209, 0.6847], ["O", 0.8739, 0.8855, 0.4595], ["O", 0.0281, 0.5865, 0.8869], ["Si", 0.025, 0.189, 0.9012], ["O", 0.2629, 0.5291, 0.9389], ["O", 0.3846, 0.3602, 0.9835], ["O", 0.4658, 0.9653, 0.4926], ["Sc", 0.4981, 0.3407, 0.6189], ["Sc", 0.8378, 0.8246, 0.65], ["Sc", 0.8972, 0.0892, 0.7259], ["O", 0.9074, 0.9095, 0.7039], ["Sc", 0.3272, 0.9403, 0.766], ["Sc", 0.5904, 0.5857, 0.5384], ["O", 0.5263, 0.4974, 0.7952]]}, "definitions": "The barrier for holes is the channel's valence edge less the insulator's, and that for electrons is the insulator's conduction edge less the channel's. By our own rule, the glass's valence edge passes over one filled level for every 20 anions, which in oxides usually puts it 0.2 to 0.7 eV under the highest, and with nitrogen can put it further. Its conduction edge passes over up to as many empty levels that are spread over fewer than ten atoms.", "run_times": ["r²SCAN and HSE06 on the channel's crystal in our DFT code (8 atoms): 120 s on 16 vCPUs (Intel Xeon).", "melt, quench and vibrations of the glass with PET-MAD, 6 runs (107 atoms): 1,843 to 2,151 s each on 4 vCPUs (AMD EPYC).", "r²SCAN relaxation of the glass in our DFT code, 6 runs (107 atoms): 164 to 900 s each on 16 vCPUs (AMD EPYC, Intel Xeon).", "levels of the glass in our DFT code, once with HSE06 and twice with dielectric-dependent PBE0, 6 runs (107 atoms): 231 to 603 s each on 16 vCPUs (AMD EPYC, Intel Xeon).", "melt and quench of the insulator on the channel with PET-MAD, 10 runs (229 atoms): 1,013 to 1,483 s each on 16 vCPUs (AMD EPYC, Intel Xeon).", "r²SCAN relaxation of the stack in our DFT code, 10 runs (229 atoms): 141 to 618 s each on 16 vCPUs (AMD EPYC, Intel Xeon)."]}